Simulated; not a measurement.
{"formula": "Pd", "space_group": "Fm-3m", "property": "magnetic ordering temperature, exchange couplings and magnons", "method": {"name": "r²SCAN linear response, with a classical Monte Carlo", "program": "The DFT code and UppASD 6.0.2"}, "notes": ["The spins are turned slightly, with all the electrons free to relax, and the energy is mapped on E = −Σ J e·e over pairs of unit vectors, so a positive J favours parallel spins.", "The Curie–Weiss temperature is much rougher than an ordering temperature, and can have the wrong sign where couplings compete.", "A coupling's neighbours are the number of such pairs that an atom of its first site has, on average."], "caution": "Some of these results are doubtful; see the notes after them.", "values": {"curie_temperature_K": 440, "mean_field_temperature_K": 524, "curie_weiss_temperature_K": 524, "model_keeps_the_order": true, "magnon_bandwidth_meV": 869, "spin_wave_stiffness_meV_Å2": 980, "exchange_stiffness_pJ_per_m": 11, "mean_spins_with_what_they_induce_μB": {"Pd": 0.42}, "chief_couplings": [{"pair": "Pd–Pd", "distance_Å": 2.77, "neighbours": 12, "J_meV": 9.6}, {"pair": "Pd–Pd", "distance_Å": 3.91, "neighbours": 6, "J_meV": 1.5}, {"pair": "Pd–Pd", "distance_Å": 4.79, "neighbours": 24, "J_meV": -0.47}, {"pair": "Pd–Pd", "distance_Å": 5.53, "neighbours": 12, "J_meV": 2.4}, {"pair": "Pd–Pd", "distance_Å": 6.19, "neighbours": 24, "J_meV": -0.15}, {"pair": "Pd–Pd", "distance_Å": 8.3, "neighbours": 12, "J_meV": 0.3}, {"pair": "Pd–Pd", "distance_Å": 8.3, "neighbours": 24, "J_meV": 0.08}]}, "measured": ["Measurements find no magnetic order (quoted by Finazzi et al., Scientific Reports, 2018).", "Measured: Curie-Weiss temperature -228 K (fcc, from high-temperature Curie-Weiss fit).", "Measured: Curie-Weiss temperature -578 K (fitted above 1000 K)."], "structure": {"cell": {"a": 3.912}, "sites": [["Pd", "4a", 0, 0, 0]], "relaxed_in": "r²SCAN", "starting_structure": "a calculated one from the Open Quantum Materials Database"}, "ground_state": {"method": "r²SCAN", "program": "dft", "energy_above_hull_meV_per_atom": 0, "magnetic_order": "ferromagnetic"}, "notes_on_the_results": {"notes": ["In this calculation it is a metal.", "All of one atom's couplings add up to: Pd +135 meV. The model fades them out between 12 and 24 Å, and each sum is of the faded ones, though the chief couplings are given whole.", "In the model this order is stable against every small turn, so no spiral, canting or other order lies lower.", "Moments this small change their size as they turn, which the model leaves out, so the temperatures may be wrong by a factor of two or more.", "The magnons are from linear spin-wave theory without anisotropy. The higher magnons would be broadened by the electrons' spin flips. The model holds these small moments at a fixed size, so its magnons may be far off.", "The response is on a k-mesh of 13,824 points, with a smearing of 0.1 eV.", "A metal's distant couplings converge slowly. In our test on 142 metals of up to 16 atoms, by the force theorem, a k-mesh 1.5 times as fine, with the couplings faded out by 36 Å, changed the mean-field temperature by a median 1%. It changed those stiffnesses and magnon speeds that we would give as values by a median 3%, and one in ten by over 14%, and it reversed the order's stability against small turns in 9 of the metals.", "The remaining notes are on the crystal's structure and ground state.", "The crystal's relaxation began in space group R-3m with 1 atom in the primitive cell, and ended within 0.03 Å of the higher symmetry of space group Fm-3m.", "Learned potentials relaxed some other structures of this formula and put them higher, and DFT didn't calculate them, so one may still be lower.", "DFT often gives a metal weak moments that the real one lacks, so this one's may not be real."]}, "run_times": {"this_property": ["r²SCAN single point (1 atom, 10×10×10 k-mesh, spin-polarised, light settings): 3 s on 4 vCPUs (Intel Xeon).", "r²SCAN single point with exchange couplings (1 atom, 24×24×24 k-mesh, spin-polarised): 1.7 min on 4 vCPUs (Intel Xeon).", "UppASD, classical Heisenberg Monte Carlo temperature scan with the model's ground state and spin waves (1 spin and 1,962 couplings per cell, supercells of some thousands of spins): 12 min on 4 vCPUs (AMD EPYC).", "Together these used 55 vCPU-minutes."]}}